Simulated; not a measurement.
{"formula": "Si(NH3)2F4·2NH3", "space_group": "Cmce", "property": "band gap under pressure", "method": {"name": "r²SCAN+rVV10, from cells of slightly less and more volume with the shape and atoms relaxed, at 0 K", "program": "dft", "known_error": "In our tests of r²SCAN on nine mostly stiff crystals without moments, the gap's dE/d ln V was on average 1.0 eV from the measured one and its dE/dP 7 meV per GPa, though a soft crystal's error per GPa can be many times that."}, "notes": ["Its molecules, chains or layers are only weakly bound to one another, so the modulus, and any slope per GPa, is rough.", "The remaining notes are on the crystal's structure and ground state.", "In a crystal of molecules, the gap in r²SCAN+rVV10 was typically 35 to 45% narrower than by G₀W₀ in our tests."], "values": {"gap_slope_with_pressure_meV_per_GPa": 79.1, "gap_slope_with_log_volume_eV": -1.6, "least_direct_gap_slope_with_log_volume_eV": -1.6, "hydrostatic_bulk_modulus_GPa": 20.2}, "structure": {"cell": {"a": 6.957, "b": 8.023, "c": 12.805}, "sites": [["Si", "4a", 0, 0, 0], ["N", "8f", 0, 0.1062, 0.3049], ["N", "8f", 0, 0.1885, 0.0876], ["H", "8f", 0, 0.1536, 0.167], ["H", "8f", 0, 0.2168, 0.3435], ["H", "16g", 0.1171, 0.0423, 0.3304], ["H", "16g", 0.1177, 0.2379, 0.5757], ["F", "16g", 0.172, 0.087, 0.9238]], "relaxed_in": "r²SCAN+rVV10", "starting_structure": "a calculated one from the Materials Project"}, "ground_state": {"method": "r²SCAN+rVV10", "program": "dft", "energy_above_hull_meV_per_atom": 0, "band_gap_eV": 5.64, "magnetic_order": "none"}, "notes_on_the_results": {"notes": ["With 2% less and more volume (steps of 0.02 in ln V), and the shape and atoms relaxed, the pressure changes by +0.43 and −0.38 GPa, which is a bulk modulus of 20.2 GPa. Each 1% of volume changes a by 0.16%, b by 0.21% and c by 0.63%.", "The r²SCAN+rVV10 gap changes by +33 meV when squeezed and by −31 meV when stretched, so dE/d ln V is −1.60 eV and dE/dP is 79.1 meV per GPa.", "The gap stays direct, so the least direct gap has nearly the same slope."]}, "run_times": {"this_property": ["r²SCAN+rVV10 relaxation in a fixed cell, 8 runs (42 atoms, 147 k-points): from 10 s (1 step) to 37 s (6 steps) on 16 vCPUs (Intel Xeon), summing to 2.9 min.", "r²SCAN+rVV10 single point with band energies, 3 runs (42 atoms, 30 k-points): from 6 s to 7 s (both of those: bands at 20 k-points) on 16 vCPUs (Intel Xeon), summing to 19 s.", "Together these used 51 vCPU-minutes."]}}